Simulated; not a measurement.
{"formula": "Lu6Cu23", "space_group": "Fm-3m", "property": "Bader charges", "method": {"name": "r²SCAN, with Bader's analysis of the density", "program": "our DFT code", "known_error": "In our tests on over 100 crystals, our DFT code's and VASP's mean charges of an element differed by 0.01 e in the median, and by about 0.3 e at most, in perchlorates, where our DFT code's match a calculation with all the electrons."}, "notes": ["Sites are numbered by element in the order of the structure's list, and are given only where an element's atoms differ by 0.05 e or more.", "A Bader charge is not an oxidation state: in a salt it's usually smaller, and in an alloy it also counts how the atoms share the space.", "Our own script averages the atoms' charges, and gives any maximum of the density on a bond between two like atoms of a non-metal or metalloid to those atoms.", "Electrons between the atoms, as in an electride, count as an atom's unless the density has a maximum there."], "structure": {"cell": {"a": 11.894}, "sites": [["Lu", "24e", 0.2875, 0, 0], ["Cu", "4a", 0, 0, 0], ["Cu", "24d", 0, 0.25, 0.25], ["Cu", "32f", 0.1219, 0.1219, 0.1219], ["Cu", "32f", 0.327, 0.327, 0.327]], "relaxed_in": "r²SCAN", "starting_structure": "a calculated one from the Materials Project"}, "values": {"mean_charges_e": {"Lu": 1.48, "Cu": -0.39}, "charges_of_unlike_sites_e": {"Cu1": -0.19, "Cu2": -0.37, "Cu3": -0.33, "Cu4": -0.48}, "mean_basin_volumes_Å3": {"Lu": 16.1, "Cu": 14.1}}, "ground_state": {"method": "r²SCAN", "program": "our DFT code", "energy_above_hull_meV_per_atom": 24, "magnetic_order": "none"}, "run_times": {"this_property": ["Our DFT code, r²SCAN single point with Bader charges (29 atoms, 6×6×6 k-mesh): 44 s on 16 vCPUs (Intel Xeon)."]}}